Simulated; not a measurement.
{"formula": "MgZn2(AsO4)2", "space_group": "P2_1/c", "property": "point defect", "of": {"defect": "Li on Mg's site"}, "method": {"name": "HSE06 supercell at one k-point, with the atoms held where r²SCAN left them after a search in PBEsol, and corrected for its size", "program": "VASP 6.6.1, with our DFT code for the band gap and the permittivities, and pydefect 0.10.1 for the correction", "known_error": "Only two deep acceptors' levels were checked, which were 0.06 and 0.13 eV deeper than measured; it binds localised holes less deeply than our study in r²SCAN, by up to 2 eV in the widest gaps."}, "notes": ["Charges from +1 to −1 were calculated, in a supercell of 78 atoms whose images lie 9.9 Å apart. There, at one mean-value k-point, away from Γ, VASP relaxed eight defect structures with PBEsol, and then, with r²SCAN, the best at each charge that the defect held. A relaxation stops, often at its first step in the second functional, once it is predicted to gain under 4 meV more in the first or 8 meV in the second, and that gain is counted. One that runs out of steps may have up to 50 meV left. The size correction (after Kumagai and Oba) uses a static permittivity of 6.4 to 8.3 by axis.", "Only the nearest neighbours are listed, so longer bonds may be left out.", "The remaining notes are on the crystal's structure and ground state.", "The gap in r²SCAN is typically 20 to 30% too narrow, by our tests."], "caution": "Some of these results are doubtful; see the notes after them.", "structure": {"cell": {"a": 5.296, "b": 8.401, "c": 8.871, "beta": 119.76}, "sites": [["Mg", "2a", 0, 0, 0], ["Zn", "4e", 0.0175, 0.1388, 0.6127], ["As", "4e", 0.3536, 0.6939, 0.3062], ["O", "4e", 0.1762, 0.6278, 0.7436], ["O", "4e", 0.2132, 0.5668, 0.1357], ["O", "4e", 0.2753, 0.6365, 0.4595], ["O", "4e", 0.2847, 0.1982, 0.1155]], "relaxed_in": "r²SCAN", "starting_structure": "a calculated one from the Materials Project"}, "values": {"host_band_gap_eV": 4.89, "stable_charges": [0, -1], "further_charges_may_be_stable": true, "transition_levels": [{"charges": "0/-1", "above_valence_band_eV": 0.8, "below_conduction_band_eV": 4.09}]}, "ground_state": {"method": "r²SCAN", "program": "our DFT code", "energy_above_hull_meV_per_atom": 0, "magnetic_order": "none"}, "notes_on_the_results": {"notes": ["VASP then ran HSE06 on two of the defect's structures and on the perfect cell, with the atoms held. Those are the states that were stable in r²SCAN or might become so, and the hybrid hasn't tested any other charge. The valence-band top is the perfect cell's highest level, moved by r²SCAN's step from its k-point to the true top, and the gap of 4.9 eV is HSE06's by our DFT code.", "As the Fermi level rises through the gap, the defect's charge goes from 0 to −1. (0/−1) lies 0.80 eV above the valence-band top and 4.09 eV below the conduction-band bottom. No positive state was found to be stable in the gap (but no starting structure put a second hole into the first one's distortion).", "Counting from the valence-band top, the study from r²SCAN's energies, in the same gap, has (0/−1) at 1.51 eV. That study's energy at a charge of 0 isn't plain r²SCAN's, whose self-interaction tends to spread a carrier. The trapped hole's energy is taken from its orbital, as calculated in the same structure without that carrier.", "At a charge of −1, it has 6 O at 2.06 to 2.27 Å, where Mg had 6 O at 2.02 to 2.17 Å. At a charge of 0, with one unpaired electron and 76% of the atoms' spin on two O, it has 6 O at 1.97 to 2.25 Å, where Mg had 6 O at 2.02 to 2.17 Å.", "With self-interaction taken out, the study in r²SCAN traps a hole 1.51 eV from the valence-band top, at a charge of 0. Methods can differ by half an eV or more on such a carrier, even on one structure.", "HSE06 often makes so wide a gap too narrow, by a few tenths of an eV or, in the widest, by over 2 eV, so levels may lie further from one edge or both than is given, and one just inside the true gap may be missed."]}, "run_times": {"this_property": ["Our DFT code, r²SCAN single point (26 atoms, 36 k-points): 28 s on 4 vCPUs (Intel Xeon).", "Our DFT code, HSE06 single point with band energies (26 atoms, 20 k-points, bands at 4 k-points): 2.4 min on 16 vCPUs (Intel Xeon).", "Our DFT code, r²SCAN single point with band energies (26 atoms, 60 k-points, bands at 4 k-points): 6 s on 16 vCPUs (AMD EPYC).", "Our DFT code, r²SCAN DFPT Γ-point phonons, permittivity and Born charges with their ground state (26 atoms, 36 k-points, further k-points of its own for the field's response): 1.9 min on 16 vCPUs (Intel Xeon).", "pydefect, finite-size charge corrections, 18 runs: 2 to 4 s each on 4 vCPUs (AMD EPYC), summing to 49 s.", "Its runs, timed or not, include those on the perfect crystal, and the semilocal search for the defect's structures."]}}